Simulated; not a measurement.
{"property": "core-level binding energies and their shifts (XPS)", "surface": "hydroxylated monoclinic ZrO₂(-111), with 4.5 bridging OH per nm²", "species": "APTES ((3-aminopropyl)triethoxysilane), adsorbed whole. Its N is bonded to 1 Zr of the surface. It donates 1 hydrogen bond and accepts 1 hydrogen bond. Within the slab 1 Zr–O bond opened.", "structure_from": "r²SCAN+rVV10 in our DFT code relaxed it, after a search with a learned potential. It's the lowest structure found in which the adsorbate stays whole, and its reactions, which may lead lower, weren't searched for. In that functional it lies at -2.17 eV from the clean slab and the free adsorbate.", "series": ["Core levels after adsorption of APTES on hydroxylated crystalline oxides, changing the oxide"], "slab": "The slab was cut from the bulk crystal, with 3 trilayers, of which the lowest is held. Water was split on it, at places that were sought with the learned potential PET-MAD and ranked in r²SCAN+rVV10. Its back has the same ending, which is held too. Here its cell has 35 H, 81 O, 36 Zr, N, 9 C and Si in all, on 1.33 nm², which makes 0.75 of the added species per nm². Every OH bridges two Zr, whereas half of those on the like face of HfO₂ are terminal, so the two differ in their sites as well as their cation.", "definition": "A binding energy is the energy that takes one electron out of that atom's core shell, with the other electrons relaxed and the nuclei held, as in the main line of an X-ray photoelectron spectrum (XPS). It counts from the clean face's vacuum level, with the substrate's own lines held where they are on the clean face, as spectra are aligned in practice. A measured spectrum counts from the sample's Fermi level, and so lies several eV lower, so it's the distances between the lines here, the substrate's included, that compare with one. A shift is this line less the other, so that a positive one is a higher binding energy. Its initial-state part is the change in the depth of the shell's Kohn–Sham level without a hole, and its final-state part is the rest, which is negative where the hole is better screened. Satellites, multiplets and vibrations are left out.", "method": "Plane-wave PAW DFT in VASP 6.6.1, in r²SCAN, HSE06 and PBEsol, all on that one structure, with a cutoff of 450 eV, real-space projectors, Gaussian smearing of 0.05 eV, the Γ point, and the Coulomb kernel cut off across the vacuum. The PAW files are H, O, Zr_sv, N_GW, C and Si_GW. Each energy is the difference of two self-consistent total energies, with and without the hole (ΔSCF). The hole is spherical and has no spin, and the rest of the core is frozen. The runs have no spin. The electron leaves the slab. Our own classical correction turns the thin slab, with a hole in every cell, into a thick solid with one hole. It treats the hole as a charge in a layered dielectric (after Komsa and Pasquarello, Phys. Rev. Lett. 110, 095505, 2013), whose permittivity is the slab's own answer to a field in r²SCAN. With a hole the bands' fillings are held, with few or no empty bands, so VASP's warnings of too few bands and of their order are expected. The energy is minimised until a step gains under 3 meV, or for at most 16 steps (twice, if those still gain over 30), in PBEsol from the ground state's orbitals, and then in each other functional from the last one's. That aims at the state which grows out of the ground state, though where the hole pulls an empty level down, electrons can drift into it. Charges are Bader's, from critic2, and count the hole's own. They're only a rough guide to a shift, since a hole makes its atom's basin swell, and the border between two atoms of one element moves easily. So a species' gain of Bader electrons overstates what the hole draws from the slab, most of all where its atom is bonded to the surface. A bond here is a distance within about 0.4 Å of the sum of two covalent radii.", "scale": "The calculation gives only differences, so each functional is made to match one measured line of each element, which no shift depends on: Si 2p3/2 at 107.1 eV in SiH4 gas (our estimate from the 107.3 eV that Ozaki et al., 2016 give for Si 2p, which we take for the doublet's centre); N 1s at 405.52 eV in NH3 gas (as given by Jana and Herbert, 2023); O 1s at 539.9 eV in H2O gas (as given by Ozaki et al., 2016); C 1s at 290.84 eV in CH4 gas (as given by Wang and Chong, 2025); Zr 3d5/2 at 178.8 eV from the Fermi level in zirconium (as given by the X-Ray Data Booklet), with HSE06 made to match r²SCAN on ZrCl4 gas instead. ", "known_errors": "Our lab check was on OH, water and small molecules on oxides, half of them on TiO₂. r²SCAN missed 14 measured shifts between two lines of one element in one sample by 0.30 eV on average, or 11% of their mean size (HSE06 by 0.31 eV and PBEsol by 0.29 eV), and by 1.1 at most, and had the right sign in 14 of the 14 of 0.2 eV or more. It missed 4 distances between lines of unlike elements by 0.34 eV on average, or 0.16% (HSE06 by 0.26 eV and PBEsol by 0.53 eV), and by 0.5 at most. That met our own marks. It had no case like this one, with such a species on this sort of substrate, so these values' errors may be larger. A transition metal's own line in a compound is less sure: r²SCAN missed 6 measured shifts of Ti, Cr, Fe and Co between gases by 0.45 eV on average, or 18% (HSE06 by 0.30 eV). The scale of Zr is set in a metallic crystal, and carries over to other materials less well. On such scales r²SCAN's binding energies of gases were off from measurements by -0.1 to +0.1 eV for Sn, -1.2 to -0.3 eV for Ti, -1.1 to -0.3 eV for Cr, +0.3 to +0.4 eV for Fe and +0.2 to +0.9 eV for Co (at most 0.3%), and no other element was tested. A distance between such a line and another element's has that error too, and shifts between like compounds should be surer. On the molecules by which we chose the PAW files, r²SCAN's shifts differed on average from those of all-electron PySCF, whose whole core relaxes, by 0.18 eV for Si (7%; 6 molecules; 0.11 eV in the final-state part alone), 0.04 eV for N (1%; 8 molecules; 0.02 eV in the final-state part alone), 0.03 eV for O (2%; 8 molecules; 0.05 eV in the final-state part alone), 0.05 eV for C (1%; 10 molecules; 0.03 eV in the final-state part alone) and 0.05 eV for Zr (2%; 4 molecules; 0.05 eV in the final-state part alone). In tests on a few insulators and semiconductors, a line moved by 0.03 eV on average and 0.16 at most with the holes twice as far apart, at the same coverage (21 holes, in PBEsol); by 0.03 eV on average and 0.10 at most with a thicker slab (9 holes, in PBEsol); by 0.01 eV on average and 0.08 at most with a finer k-mesh (15 holes, in PBEsol); by 0.03 eV on average and 0.13 at most with a cutoff of 600 eV and exact projectors (9 holes, in r²SCAN). Between our thin slabs of one compound, the distance of the substrate's own lines from each other varies by up to about 0.4 eV (0.7 in SrTiO₃). No shift of a surface species from a free molecule was checked against measurements, and such a one also has the error of the face's vacuum level. The lines are for this coverage, and include the field of the species in the other cells. In three PBEsol tests outside metals, a quarter of the coverage moved a line by 0.14 to 0.37 eV, or 14 to 27% of the species' change to the vacuum level. A line also depends on its structure: bonds 0.02 Å shorter moved one molecule's Hf 4f by 0.22 eV.", "substrate": {"about": "Its own lines are of a hole on one atom near the clean slab's middle, which is only 5 Å under its outermost atoms, moved by their initial-state shifts to the mean of that element's atoms there.", "binding_energy_eV": {"Zr 3d5/2": {"r²SCAN": 186.1, "HSE06": 186.12, "PBEsol": 185.78}, "O 1s": {"r²SCAN": 534.66, "HSE06": 534.63, "PBEsol": 534.83}}, "standard_deviation_of_those_atoms'_levels_in_r²SCAN_eV": {"Zr": 0.05, "O": 0.22}, "electronic_permittivity_in_the_slab's_middle_in_r²SCAN": 4.9, "change_of_the_vacuum_level_from_the_clean_face's_in_r²SCAN_eV": -0.9}, "lines": [{"line": "Si 2p3/2", "atom": "Si1", "which_is": "Si in APTES, bonded to 3 O and C", "atoms_like_it_with_itself": 1, "bond_lengths_ang": {"O": [1.63, 1.64, 1.64], "C": [1.86]}, "height_over_the_clean_face's_outermost_heavy_atom_ang": 3.5, "binding_energy_eV": {"r²SCAN": 107.09, "HSE06": 107.14, "PBEsol": 106.95}, "shifts": [{"from": "free APTES's Si bonded to 3 O and C", "eV": {"r²SCAN": 0.25, "HSE06": 0.27, "PBEsol": 0.21}, "initial-state_part_in_r²SCAN_eV": 1.06, "final-state_part_in_r²SCAN_eV": -0.81}], "in_r²SCAN": {"bader_charge_without_and_with_the_hole_e": [3.08, 2.93], "species'_gain_of_bader_electrons_with_the_hole": 0.09, "correction_for_the_hole's_images_already_included_eV": 3.1}}, {"line": "N 1s", "atom": "N2", "which_is": "N in APTES, bonded to 2 H and C, and to Zr of the surface", "atoms_like_it_with_itself": 1, "bond_lengths_ang": {"H": [1.02, 1.03], "C": [1.47], "surface Zr": [2.38]}, "hydrogen_bonds": ["donated to O, 1.82 Å from the H"], "height_over_the_clean_face's_outermost_heavy_atom_ang": 1.0, "binding_energy_eV": {"r²SCAN": 404.03, "HSE06": 404.11, "PBEsol": 404.04}, "shifts": [{"from": "free APTES's N bonded to 2 H and C", "eV": {"r²SCAN": -0.53, "HSE06": -0.45, "PBEsol": -0.57}, "initial-state_part_in_r²SCAN_eV": 1.14, "final-state_part_in_r²SCAN_eV": -1.67}], "in_r²SCAN": {"bader_charge_without_and_with_the_hole_e": [-1.27, -1.28], "species'_gain_of_bader_electrons_with_the_hole": 0.19, "correction_for_the_hole's_images_already_included_eV": 2.75}}, {"line": "O 1s", "atom": "O3", "which_is": "O in APTES, bonded to C and Si", "atoms_like_it_with_itself": 3, "bond_lengths_ang": {"C": [1.43], "Si": [1.64]}, "height_over_the_clean_face's_outermost_heavy_atom_ang": 4.7, "binding_energy_eV": {"r²SCAN": 537.62, "HSE06": 537.61, "PBEsol": 537.66}, "shifts": [{"from": "the substrate's own line", "eV": {"r²SCAN": 2.96, "HSE06": 2.98, "PBEsol": 2.84}, "initial-state_part_in_r²SCAN_eV": 1.19, "final-state_part_in_r²SCAN_eV": 1.77}, {"from": "free APTES's O bonded to C and Si", "eV": {"r²SCAN": 0.3, "HSE06": 0.33, "PBEsol": 0.26}, "initial-state_part_in_r²SCAN_eV": 1.02, "final-state_part_in_r²SCAN_eV": -0.72}], "in_r²SCAN": {"bader_charge_without_and_with_the_hole_e": [-1.39, -0.79], "species'_gain_of_bader_electrons_with_the_hole": 0.08, "range_of_the_like_atoms'_initial-state_shifts_from_this_one_eV": [-0.06, 0.15], "correction_for_the_hole's_images_already_included_eV": 3.25}}, {"line": "C 1s", "atom": "C4", "which_is": "C in APTES, bonded to 2 H, N and C", "atoms_like_it_with_itself": 1, "bond_lengths_ang": {"H": [1.09, 1.1], "N": [1.47], "C": [1.52]}, "height_over_the_clean_face's_outermost_heavy_atom_ang": 1.9, "binding_energy_eV": {"r²SCAN": 290.58, "HSE06": 290.63, "PBEsol": 290.55}, "shifts": [{"from": "free APTES's C bonded to 2 H, N and C", "eV": {"r²SCAN": -0.36, "HSE06": -0.34, "PBEsol": -0.42}, "initial-state_part_in_r²SCAN_eV": 0.81, "final-state_part_in_r²SCAN_eV": -1.17}], "in_r²SCAN": {"bader_charge_without_and_with_the_hole_e": [0.36, -0.76], "species'_gain_of_bader_electrons_with_the_hole": 0.13, "correction_for_the_hole's_images_already_included_eV": 2.88}}, {"line": "C 1s", "atom": "C5", "which_is": "C in APTES, bonded to 2 H, O and C", "atoms_like_it_with_itself": 3, "bond_lengths_ang": {"H": [1.09, 1.1], "O": [1.43], "C": [1.51]}, "height_over_the_clean_face's_outermost_heavy_atom_ang": 2.5, "binding_energy_eV": {"r²SCAN": 291.67, "HSE06": 291.72, "PBEsol": 291.6}, "shifts": [{"from": "free APTES's C bonded to 2 H, O and C", "eV": {"r²SCAN": -0.21, "HSE06": -0.2, "PBEsol": -0.27}, "initial-state_part_in_r²SCAN_eV": 0.8, "final-state_part_in_r²SCAN_eV": -1.01}], "in_r²SCAN": {"bader_charge_without_and_with_the_hole_e": [0.58, -0.56], "species'_gain_of_bader_electrons_with_the_hole": 0.08, "range_of_the_like_atoms'_initial-state_shifts_from_this_one_eV": [-0.06, 0.27], "correction_for_the_hole's_images_already_included_eV": 2.95}}, {"line": "C 1s", "atom": "C6", "which_is": "C in APTES, bonded to 2 H, C and Si", "atoms_like_it_with_itself": 1, "bond_lengths_ang": {"H": [1.1, 1.1], "C": [1.53], "Si": [1.86]}, "height_over_the_clean_face's_outermost_heavy_atom_ang": 4.2, "binding_energy_eV": {"r²SCAN": 289.79, "HSE06": 289.86, "PBEsol": 289.85}, "shifts": [{"from": "free APTES's C bonded to 2 H, C and Si", "eV": {"r²SCAN": 0.33, "HSE06": 0.35, "PBEsol": 0.29}, "initial-state_part_in_r²SCAN_eV": 1.1, "final-state_part_in_r²SCAN_eV": -0.77}], "in_r²SCAN": {"bader_charge_without_and_with_the_hole_e": [-0.69, -1.39], "species'_gain_of_bader_electrons_with_the_hole": 0.1, "correction_for_the_hole's_images_already_included_eV": 3.14}}, {"line": "C 1s", "atom": "C7", "which_is": "C in APTES, bonded to 3 H and C", "atoms_like_it_with_itself": 3, "bond_lengths_ang": {"H": [1.09, 1.09, 1.1], "C": [1.51]}, "height_over_the_clean_face's_outermost_heavy_atom_ang": 1.5, "binding_energy_eV": {"r²SCAN": 290.0, "HSE06": 290.03, "PBEsol": 289.94}, "shifts": [{"from": "free APTES's C bonded to 3 H and C", "eV": {"r²SCAN": -0.32, "HSE06": -0.3, "PBEsol": -0.4}, "initial-state_part_in_r²SCAN_eV": 0.97, "final-state_part_in_r²SCAN_eV": -1.29}], "in_r²SCAN": {"bader_charge_without_and_with_the_hole_e": [0.0, -1.14], "species'_gain_of_bader_electrons_with_the_hole": 0.08, "range_of_the_like_atoms'_initial-state_shifts_from_this_one_eV": [-0.31, 0.1], "correction_for_the_hole's_images_already_included_eV": 2.82}}, {"line": "C 1s", "atom": "C8", "which_is": "C in APTES, bonded to 2 H and 2 C", "atoms_like_it_with_itself": 1, "bond_lengths_ang": {"H": [1.09, 1.1], "C": [1.52, 1.53]}, "height_over_the_clean_face's_outermost_heavy_atom_ang": 3.3, "binding_energy_eV": {"r²SCAN": 290.14, "HSE06": 290.2, "PBEsol": 290.16}, "shifts": [{"from": "free APTES's C bonded to 2 H and 2 C", "eV": {"r²SCAN": -0.04, "HSE06": -0.02, "PBEsol": -0.09}, "initial-state_part_in_r²SCAN_eV": 0.86, "final-state_part_in_r²SCAN_eV": -0.9}], "in_r²SCAN": {"bader_charge_without_and_with_the_hole_e": [0.04, -1.06], "species'_gain_of_bader_electrons_with_the_hole": 0.11, "correction_for_the_hole's_images_already_included_eV": 3.04}}, {"line": "Zr 3d5/2", "atom": "Zr9", "which_is": "surface Zr bonded to 6 O, and to N of the species", "atoms_like_it_with_itself": 1, "bond_lengths_ang": {"O": [2.06, 2.16, 2.17, 2.19, 2.2, 2.27], "species N": [2.38]}, "height_over_the_clean_face's_outermost_heavy_atom_ang": -1.3, "binding_energy_eV": {"r²SCAN": 186.27, "HSE06": 186.31, "PBEsol": 185.92}, "shifts": [{"from": "the substrate's own line", "eV": {"r²SCAN": 0.16, "HSE06": 0.19, "PBEsol": 0.14}, "initial-state_part_in_r²SCAN_eV": 0.14, "final-state_part_in_r²SCAN_eV": 0.02}], "in_r²SCAN": {"bader_charge_without_and_with_the_hole_e": [2.66, 2.69], "correction_for_the_hole's_images_already_included_eV": 2.48}}, {"line": "O 1s", "atom": "O10", "which_is": "surface O bonded to H and Zr", "atoms_like_it_with_itself": 1, "bond_lengths_ang": {"H": [0.96], "Zr": [2.06]}, "hydrogen_bonds": ["accepted from N, 1.82 Å from the H"], "height_over_the_clean_face's_outermost_heavy_atom_ang": 0.4, "binding_energy_eV": {"r²SCAN": 535.47, "HSE06": 535.42, "PBEsol": 535.52}, "shifts": [{"from": "the substrate's own line", "eV": {"r²SCAN": 0.81, "HSE06": 0.79, "PBEsol": 0.7}, "initial-state_part_in_r²SCAN_eV": -0.16, "final-state_part_in_r²SCAN_eV": 0.97}], "in_r²SCAN": {"bader_charge_without_and_with_the_hole_e": [-1.29, -0.79], "correction_for_the_hole's_images_already_included_eV": 2.62}}], "agreement_of_the_functionals": {"shifts_whose_sign_they_agree_on": 10, "shifts_whose_sign_they_disagree_on": 0, "other_shifts_within_0.1_eV_of_zero_in_one_or_more": 1, "their_mean_span": "0.08 eV, or 15% of the shifts' mean size"}, "clean_face's_top_atoms'_binding_energies_in_r²SCAN_eV": ["O bonded to H and 2 Zr, 0.0 Å deep: 535.68", "O bonded to H and 2 Zr, 0.3 Å deep: 536.22", "Zr bonded to 7 O, 1.2 Å deep: 186.55", "O bonded to 3 Zr, 1.2 Å deep: 534.07", "Zr bonded to 6 O, 1.7 Å deep: 185.88", "O bonded to 4 Zr, 2.6 Å deep: 534.58", "Zr bonded to 7 O, 2.0 Å deep: 186.24", "O bonded to 3 Zr, 1.8 Å deep: 534.34", "O bonded to 3 Zr, 2.8 Å deep: 534.17"], "structure": {"about": "In Å, with z along the outward normal. The atoms with lines are numbered, and the rest of the species and the slab's nearest atoms follow.", "cell_ang": [[11.97, 0.0, 0.0], [-4.981, 11.115, 0.0], [0.0, 0.0, 29.0]], "atoms": ["Si1 0.00 0.00 0.00", "N2 2.82 -2.64 -2.52", "O3 -0.65 0.98 1.13", "C4 2.51 -1.54 -1.60", "C5 -2.29 -1.03 -1.08", "C6 1.51 -0.88 0.65", "C7 -2.53 -2.19 -2.01", "C8 2.02 -2.02 -0.24", "Zr9 3.42 -2.37 -4.80", "O10 0.41 -3.98 -3.12", "O 0.25 0.98 -1.29", "C 0.85 2.28 -1.28", "C 2.36 2.20 -1.35", "O -1.00 -1.19 -0.48", "C -1.09 0.52 2.41", "C -0.19 1.04 3.50", "H 3.56 -3.23 -2.14", "H 1.99 -3.24 -2.60", "H 3.39 -0.90 -1.49", "H 1.74 -0.93 -2.09", "H 1.21 -2.74 -0.40", "H 2.83 -2.56 0.27", "H 2.30 -0.15 0.83", "H 1.24 -1.28 1.64", "H 0.46 2.81 -2.15", "H 0.52 2.82 -0.38", "H 2.66 1.57 -2.19", "H 2.78 1.77 -0.44", "H 2.78 3.19 -1.52", "H -2.35 -0.09 -1.63", "H -3.04 -1.00 -0.28", "H -2.45 -3.14 -1.48", "H -1.77 -2.15 -2.80", "H -3.53 -2.12 -2.45", "H -2.12 0.87 2.55", "H -1.12 -0.58 2.43", "H 0.83 0.68 3.38", "H -0.56 0.72 4.48", "H -0.17 2.13 3.48", "H -0.41 -3.75 -2.68", "H -0.26 0.57 -2.96", "O 4.48 -3.13 -6.39", "Zr 0.41 -3.94 -5.18", "O 4.87 -0.76 -4.70", "O 1.65 -2.33 -6.05", "O 2.33 -0.50 -4.44", "O 2.52 -4.36 -4.67", "O 5.19 -3.41 -3.84", "H 5.73 -2.76 -3.37", "O -0.72 -2.11 -5.18", "O 1.98 4.62 -3.54", "H -0.70 -6.34 -3.37", "Zr -2.73 -2.70 -5.22", "O -0.63 0.34 -3.83", "O -1.60 -4.53 -4.96", "O -3.14 -0.71 -4.84", "O -4.24 0.89 -3.51", "O -0.82 2.99 -4.71", "O -4.00 -4.17 -4.44", "O 3.18 2.96 -4.73", "H 1.53 5.41 -3.20", "Zr 3.61 1.02 -5.17", "Zr 1.11 3.54 -5.24"]}, "run_times": ["the ground state of a slab in VASP, in PBEsol and then r²SCAN and then HSE06, with its answer to a field (163 atoms): 4,629 s on 16 vCPUs (AMD EPYC).", "a core hole of a slab in VASP, in PBEsol and then r²SCAN and then HSE06, 10 runs (163 atoms): 2,410 to 3,871 s each on 16 vCPUs (AMD EPYC, Intel Xeon)."]}